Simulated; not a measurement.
{"formula": "LiCaMgGa", "space_group": "F-43m", "property": "relaxed structure and formation energy", "method": {"name": "r²SCAN", "program": "dft", "known_error": "On alloys and other crystals with few anions or none in our tests, it missed measured formation enthalpies by 0.05 eV per atom and volumes by 1.5% on average. Its competing phases and elements may have used any of our builds. Put on one zero, their energies agreed within 0.13 meV per atom in nine of ten, but about one magnetic run in fifty ended in another state."}, "notes": ["A learned potential took the relaxation's first steps, and DFT finished it. No distortion of lower symmetry was looked for, except any that an order of spins or orbitals brings, so the crystal may be unstable against one.", "The hull is built from a list of measured and predicted phases of these elements, in the same method. Most of those were relaxed by a learned potential and then loosely by DFT, which in a few left the potential's cell as it was.", "The states at the Fermi level are averaged over about 0.1 eV.", "The formation energy is relative to bcc Li, fcc Ca, hcp Mg and α-Ga.", "Our list of phases has no other structure of this formula, so none was compared."], "structure": {"cell": {"a": 6.998}, "sites": [["Li", "4a", 0, 0, 0], ["Ca", "4c", 0.25, 0.25, 0.25], ["Mg", "4d", 0.75, 0.75, 0.75], ["Ga", "4b", 0.5, 0.5, 0.5]], "relaxed_in": "r²SCAN", "before_relaxation": {"source": "a calculated one from the Alexandria database", "space_group": "F-43m", "cell": {"a": 7.022}, "sites": [["Li", "4a", 0, 0, 0], ["Ca", "4c", 0.25, 0.25, 0.25], ["Mg", "4d", 0.75, 0.75, 0.75], ["Ga", "4b", 0.5, 0.5, 0.5]]}}, "values": {"formation_energy_eV_per_atom": -0.308, "energy_above_hull_meV_per_atom": 0, "cohesive_energy_eV_per_atom": 2.36, "band_gap_eV": 0.0, "states_at_fermi_level_per_eV_per_atom": 0.24, "unenhanced_sommerfeld_coefficient_mJ_per_K2_per_mol_of_atoms": 0.57, "density_g_per_cm3": 2.73, "volume_Å3_per_atom": 21.42, "magnetic_order": "none", "dimensions_of_bonding": 3, "is_polar": false, "nearest_neighbours_Å": {"Ca–Ga": 3.03, "Li–Ca": 3.03, "Li–Mg": 3.03}, "neighbours": {"Li": "4 Ca at 3.03 Å and 4 Mg at 3.03 Å", "Ca": "4 Li at 3.03 Å, 4 Ga at 3.03 Å and 6 Mg at 3.50 Å", "Mg": "4 Li at 3.03 Å, 4 Ga at 3.03 Å and 6 Ca at 3.50 Å", "Ga": "4 Ca at 3.03 Å and 4 Mg at 3.03 Å"}, "shortest_distances_of_other_pairs_Å": {"Li–Ga": 3.5}, "lowest_mixture_of_other_formulas": [{"formula": "Li2Ga", "space_group": "Cmcm", "share_of_atoms": 0.375, "formation_energy_eV_per_atom": -0.323, "structure_is_from": "the Materials Project"}, {"formula": "CaMg2", "space_group": "P6_3/mmc", "share_of_atoms": 0.333, "formation_energy_eV_per_atom": -0.131, "structure_is_from": "the Materials Project"}, {"formula": "Ca8Ga7", "space_group": "P2_13", "share_of_atoms": 0.208, "formation_energy_eV_per_atom": -0.519, "structure_is_by_analogy": true}, {"formula": "CaMgGa", "space_group": "P-62m", "share_of_atoms": 0.083, "formation_energy_eV_per_atom": -0.395, "structure_is_from": "Alexandria"}], "energy_above_that_mixture_meV_per_atom": -3}, "notes_on_the_results": {"notes": ["No moments survive from a start with parallel spins.", "It has no gap, as the valence and conduction bands overlap, by at least 0.45 eV."]}, "run_times": {"relaxation_and_ground_state": ["The learned potential PET-MAD, first guess at the structure, which DFT may not use (4 atoms): 13 s on 4 vCPUs (AMD EPYC).", "r²SCAN single point, 3 runs (4 atoms): from 9 s (7×7×7 k-mesh, light settings) to 14 s (5×5×5 k-mesh, spin-polarised) on 4 vCPUs (Intel Xeon), summing to 35 s.", "r²SCAN relaxation, 2 runs (4 atoms, 4 steps): 7 s (432 k-points) and 36 s (14×14×14 k-mesh) on 4 vCPUs (Intel Xeon).", "r²SCAN single point with band energies, 4 runs (4 atoms, 8×8×8 k-mesh): from 6 s (bands at 20 k-points) to 20 s (bands at 96 k-points) on 4 vCPUs (Intel Xeon), summing to 44 s.", "Together these used 9.0 vCPU-minutes."]}}